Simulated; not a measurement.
{"formula": "Na2LaSmS4", "space_group": "P2/m", "property": "relaxed structure and formation energy", "method": {"name": "r²SCAN", "program": "our DFT code", "known_error": "On compounds of trivalent lanthanides with 4f in the core in our tests, it missed measured volumes by 1.5% and five formation enthalpies by 0.1 eV per atom on average. Its competing phases and elements may have used any of our builds. Put on one zero, their energies agreed within 0.13 meV per atom in nine of ten, but about one magnetic run in fifty ended in another state."}, "notes": ["A learned potential took the relaxation's first steps, and DFT finished it. No distortion of lower symmetry was looked for, except any that an order of spins or orbitals brings, so the crystal may be unstable against one.", "The hull is built from a list of measured and predicted phases of these elements, in the same method. Most of those were relaxed by a learned potential and then loosely by DFT, which in a few left the potential's cell as it was.", "A label such as Na1 counts that element's sites, in the structure's order.", "The formation energy is relative to bcc Na, double hcp La, rhombohedral Sm and orthorhombic S₈.", "Our list of phases has no other structure of this formula, so none was compared.", "Sm is calculated as trivalent, with its 4f electrons held in the core, so their moment and levels are left out. Its PAW file is pslibrary's, regenerated with an added f projector that was set by agreement with VASP.", "Holding 4f in the core leaves false steps in formation energy from one lanthanide to the next. The energy above the hull mostly cancels these steps. A frozen 4f shell overstates the lanthanides' contraction. In our r²SCAN tests against measured cells, insulators' volumes were typically 2% too large with Pr or Nd and 1 to 2% too small with Dy to Tm, against 0.5% too large with Y, La or Lu. Sm's empty 4f level may really lie below the conduction band, and narrow the gap.", "The gap in r²SCAN is usually too narrow, unless a real 4f level lies inside it."], "values": {"formation_energy_eV_per_atom": -2.117, "energy_above_hull_meV_per_atom": 4, "band_gap_eV": 2.71, "gap_is_direct": false, "least_direct_gap_eV": 2.78, "density_g_per_cm3": 3.9, "volume_Å3_per_atom": 24.64, "magnetic_order_without_4f_moments": "none", "dimensions_of_bonding": 3, "is_polar": false, "nearest_neighbours_Å": {"Sm–S": 2.82, "La–S": 2.88, "Na–S": 2.94}, "neighbours": {"Na1": "6 S (4 at 2.99 and 2 at 3.01 Å) [NaS₆ octahedron]", "Na2": "6 S at 2.94 Å [NaS₆ octahedron]", "La": "6 S (4 at 2.88 and 2 at 2.89 Å) [LaS₆ octahedron, angles 86 to 94°]", "Sm": "6 S (2 at 2.82 and 4 at 2.83 Å) [SmS₆ octahedron, angles 86 to 94°]", "S1": "1 Sm at 2.82 Å, 2 La at 2.88 Å and 3 Na (2 at 2.94 and 1 at 3.01 Å)", "S2": "2 Sm at 2.83 Å, 1 La at 2.89 Å and 3 Na (1 at 2.94 and 2 at 2.99 Å)"}, "lowest_mixture_of_other_formulas": [{"formula": "NaLaS2", "space_group": "R-3m", "share_of_atoms": 0.5, "formation_energy_eV_per_atom": -2.131, "structure_is_from": "the Materials Project"}, {"formula": "NaSmS2", "space_group": "R-3m", "share_of_atoms": 0.5, "formation_energy_eV_per_atom": -2.111, "structure_is_from": "the Materials Project"}], "energy_above_that_mixture_meV_per_atom": 4}, "structure": {"cell": {"a": 7.047, "b": 4.142, "c": 7.18, "beta": 109.85}, "sites": [["Na", "1a", 0, 0, 0], ["Na", "1f", 0, 0.5, 0.5], ["La", "1e", 0.5, 0.5, 0], ["Sm", "1g", 0.5, 0, 0.5], ["S", "2m", 0.2641, 0, 0.7476], ["S", "2n", 0.2667, 0.5, 0.2619]], "relaxed_in": "r²SCAN", "before_relaxation": {"source": "a calculated one from the Alexandria database", "space_group": "P2/m", "cell": {"a": 7.086, "b": 4.155, "c": 7.2, "beta": 109.79}, "sites": [["Na", "1a", 0, 0, 0], ["Na", "1f", 0, 0.5, 0.5], ["La", "1e", 0.5, 0.5, 0], ["Sm", "1g", 0.5, 0, 0.5], ["S", "2m", 0.2666, 0, 0.7491], ["S", "2n", 0.2685, 0.5, 0.262]]}}, "notes_on_the_results": {"notes": ["Through its 6 S, Na1 shares edges with 6 Na, 4 La and 2 Sm, and corners with 6 Sm. Through its 6 S, Na2 shares edges with 6 Na, 2 La and 4 Sm, and corners with 6 La. Through its 6 S, La shares edges with 6 Na, 2 La and 4 Sm, and corners with 6 Na. Through its 6 S, Sm shares edges with 6 Na, 4 La and 2 Sm, and corners with 6 Na.", "No moments survive from a start with parallel spins.", "The band gap is indirect, from a point near k = (0.07, 0.06, −0.23) to the zone-boundary point k = (0.5, 0.5, −0.5). The least direct gap lies at Γ. Here k is in the reciprocal axes of the conventional cell."]}, "run_times": {"relaxation_and_ground_state": ["The learned potential PET-OMat, first guess at the structure, which DFT may not use (8 atoms): 10 s on 4 vCPUs (AMD EPYC).", "Our DFT code, r²SCAN single point, 2 runs (8 atoms): 11 s (54 k-points, spin-polarised) and 20 s (210 k-points) on 4 vCPUs (Intel Xeon).", "Our DFT code, r²SCAN relaxation (8 atoms, 54 k-points, 5 steps): 15 s on 4 vCPUs (Intel Xeon).", "Our DFT code, r²SCAN single point with band energies, 3 runs (8 atoms, 54 k-points): from 8 s (bands at 15 k-points) to 23 s (bands at 115 k-points) on 4 vCPUs (Intel Xeon), summing to 41 s.", "Together these used 6.5 vCPU-minutes."]}}